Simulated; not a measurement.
{"formula": "C12H13N3S", "space_group": "P-1", "property": "band gap", "method": {"name": "HSE06, without phonons or spin–orbit coupling, but for the values that name the coupling", "program": "dft", "known_error": ""}, "notes": ["HSE06's band edges were sought on its k-mesh, at points where the ground state's bands lie at or near their edges, and where its own levels pointed to a narrower gap. So a place that symmetry doesn't fix is usually taken from those bands, and is only rough.", "Coordinates of k are in the reciprocal axes of the conventional cell."], "structure": {"cell": {"a": 5.941, "b": 7.135, "c": 13.182, "alpha": 100.16, "beta": 92.89, "gamma": 92.93}, "sites": [["C", "2i", 0.0188, 0.2231, 0.3189], ["C", "2i", 0.0314, 0.2355, 0.4295], ["C", "2i", 0.1158, 0.839, 0.9074], ["C", "2i", 0.1179, 0.3389, 0.7782], ["C", "2i", 0.1909, 0.2669, 0.2627], ["C", "2i", 0.2116, 0.2449, 0.5015], ["C", "2i", 0.2223, 0.2527, 0.6913], ["C", "2i", 0.2272, 0.3507, 0.8749], ["C", "2i", 0.4208, 0.3421, 0.3079], ["C", "2i", 0.4311, 0.1754, 0.7002], ["C", "2i", 0.4382, 0.2772, 0.885], ["C", "2i", 0.4614, 0.8112, 0.2025], ["H", "2i", 0.0437, 0.601, 0.2307], ["H", "2i", 0.1457, 0.825, 0.7182], ["H", "2i", 0.1357, 0.8552, 0.9912], ["H", "2i", 0.1521, 0.9773, 0.8854], ["H", "2i", 0.148, 0.4199, 0.9428], ["H", "2i", 0.2323, 0.7367, 0.8724], ["H", "2i", 0.2987, 0.8716, 0.1959], ["H", "2i", 0.3921, 0.2477, 0.4957], ["H", "2i", 0.4066, 0.4571, 0.3737], ["H", "2i", 0.5199, 0.3991, 0.2515], ["H", "2i", 0.4784, 0.7122, 0.039], ["H", "2i", 0.5109, 0.1079, 0.6323], ["H", "2i", 0.4853, 0.7682, 0.6643], ["N", "2i", 0.1118, 0.7582, 0.4203], ["N", "2i", 0.1154, 0.248, 0.5926], ["N", "2i", 0.1628, 0.767, 0.5181], ["S", "2i", 0.1715, 0.2468, 0.1285]], "relaxed_in": "r²SCAN+rVV10", "starting_structure": "a measured one from the Crystallography Open Database"}, "values": {"band_gap_eV": 3.65, "gap_type": "indirect, but nearly direct", "valence_top_at": "zone-boundary point k = (0.5, −0.5, 0)", "conduction_bottom_at": "near k = (0.25, −0.33, 0)", "least_direct_gap_eV": 3.66, "least_direct_gap_at": "near k = (−0.36, 0.37, 0.04)", "band_gap_with_spin_orbit_eV": 3.65}, "ground_state": {"method": "r²SCAN+rVV10", "program": "dft", "energy_above_hull_meV_per_atom": 236, "band_gap_eV": 2.89, "magnetic_order": "none"}, "notes_on_the_results": {"notes": ["At their nearest, the two edges' k-points lie 0.30 Å⁻¹ apart.", "Spin–orbit coupling doesn't change the gap in r²SCAN on this structure, and so is taken not to change HSE06's."]}, "run_times": {"this_property": ["HSE06 single point with band energies (58 atoms, 24 k-points, bands at 6 k-points): 40 s on 32 vCPUs (Intel Xeon).", "r²SCAN single point, 2 runs (58 atoms): 5 s (24 k-points) and 32 s (80 k-points) on 16 vCPUs.", "r²SCAN single point with band energies, 2 runs (58 atoms, 24 k-points): 23 s (bands at 48 k-points) and 34 s (bands at 105 k-points) on 16 vCPUs (Intel Xeon).", "r²SCAN+SOC single point with band energies (58 atoms, 24 k-points, with a search for the band edges over many further k-points): 14 s on 16 vCPUs (AMD EPYC).", "Together these used 50 vCPU-minutes.", "Of these, the runs added for a study of the band edges with spin–orbit coupling (methods run: r²SCAN, r²SCAN+SOC) used 29 vCPU-minutes.", "A calculation may also rest on runs that weren't added for it."]}}